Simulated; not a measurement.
{"step": "RhF3* → RhF2* + F*", "face": "RhAl(110)", "about": "Part of a network of reactions for the thermal atomic layer deposition of RhAl on itself. The slab was cut from the crystal at rev-vdW-DF2's lattice (a = 2.990 Å), and is 6.4 Å thick, with its lowest 50% of atoms held and Al and Rh outermost. In rev-vdW-DF2 it had the lowest surface energy of 8 endings of 5 low-index faces that aren't polar, each in its smallest cell, at chemical potentials midway between those of the film's equilibria with its two neighbouring solids. In rev-vdW-DF2's tests of this slab with Cl, CO and an adatom, a finer k-mesh than the energies' moved an energy of adsorption by up to 0.04 eV (2.3%), a wider cell (where the site was the same) by 0.009 eV (0.5%), and more held layers by 0.06 eV (3.7%), where the percentages are of those energies' mean size.", "method": "Plane-wave PAW DFT in our DFT code. rev-vdW-DF2 made the structures and vibrations, from starts that learned potentials proposed, and r²SCAN+rVV10, optB88-vdW and RPBE are single points on those structures. optB88-vdW is close kin to rev-vdW-DF2, so their agreement shows little, and RPBE has no dispersion, so it binds large fragments too weakly. A star marks what is adsorbed. Each fragment is alone in its cell on a clean face, where a film that grows is crowded and rough. Energies are electronic, with no zero-point energy unless they say so. The slab is Al32Rh32, with its lowest 32 atoms held, in a cell of 1.01 nm² by 22.5 Å, with a dipole correction. Its k-mesh is 2×2 shifted for structures and 3×3 for energies, which are extrapolated from a Gaussian smearing of 0.2 eV. Each energy had a search for lower electronic states. rev-vdW-DF2's also tested for a magnet, and the other methods have spin only where it found one. Wavenumbers are with the slab held still, so by the reduced mass the stretch of a bond to one of its atoms is too low, by up to about half where that atom is much the lighter. Reactants and products are each at their lowest found, and apart, from runs that aren't among those timed here. Atoms count as bonded within 1.22 times the sum of their covalent radii plus 0.1 Å, and hollows of different stacking aren't told apart.", "search": "The learned potential PET-MAD began 18 scans and 40 guesses with the bonds half made, and refined the lowest, which it also tried at 24 other places. Another learned potential climbed from 32 copies of the lowest tops. DFT tried 2 of the lowest paths, and a lower one may exist. Moves between sites and conformers are taken to be faster than the step. One calculator jumped between all these structures, which is the likely cause of any warning on its trajectory's energy.", "known_errors": ["Against 15 barriers of small molecules on Ru, Rh, Ir and NiAl, derived from measurements (three are those of functionals that match molecular beams, one of them RPBE), the mean absolute error was 0.41 eV (46% of the mean size) in rev-vdW-DF2, 0.50 (55%) in r²SCAN+rVV10, 0.35 (39%) in optB88-vdW and 0.16 (18%) in RPBE. On average rev-vdW-DF2 put the 7 from the gas 0.56 eV (77%) too low, the 5 splittings on the surface 0.29 eV (31%) too low and the 3 recombinations 0.28 eV (22%) too high. In rev-vdW-DF2, 29 differences between them of over 0.2 eV (0.87 on average) were 58% off, and 86% had the right sign. So rev-vdW-DF2 missed our pass mark (0.2 eV and 25%, with differences under 50% off and 85% right in sign). RPBE met it. Trends between faces are barely tested. No measured case had a halogen, a precursor or a large ligand, or was on Mo or a silicide.", "In all 26 whole reactions that were checked against tabulated enthalpies (of metal halides, carbonyls and RuO₄), all four methods put the way from the gaseous precursor to the film too far uphill, by a mean 1.6 to 1.9 eV a molecule (47% to 57% of the mean size). Their spread doesn't show this error, and how it's shared among the steps is unknown.", "A random 162 steps were searched again on PET-MAD alone, about three times as hard and from another seed. In rev-vdW-DF2 its top was over 0.1 eV lower (about 14% of a typical barrier) in 24, and that much higher in 11. Only 10 of the lower ones were converged saddles that lead to the products, and those were at most 0.5 eV lower.", "As a test of the program alone, VASP made r²SCAN+rVV10 single points on the same structures for 1099 steps of smaller fragments without spin. Its barriers differed from our DFT code's by a mean 0.004 eV (0.6% of their mean size), and by at most 0.03."], "outcome": "The top is a saddle that was converged on DFT's forces, with a negative curvature along its mode. DFT relaxations from its two sides gave the structures before and after it. Those could stop at 0.05 eV/Å, so either may be a shelf and no true minimum.", "top_above_the_reactants_eV": {"r²SCAN+rVV10": 0.3, "optB88-vdW": 0.45, "RPBE": 0.59}, "reaction_energy_eV": {"rev-vdW-DF2": -0.9, "r²SCAN+rVV10": -0.85, "optB88-vdW": -0.99, "RPBE": -0.88, "range": "0.14 eV, 15% of their mean size (0.14 eV without RPBE)", "signs": "agree"}, "rates": {"about": "By transition-state theory, at kT/h over the highest in free energy of the top and the two sides, with no tunnelling, diffusion or count of equivalent paths. Where two fragments meet, a constant is per site, and is to be multiplied by both coverages. The adsorbate's atoms vibrate harmonically on a rigid slab, with imaginary modes and those under 50 cm⁻¹ raised to that, which understates the entropy of what is loosely bound.", "°C": [200, 300, 400], "forward": {"rev-vdW-DF2_zero_point_change_to_the_top_eV": -0.03, "rev-vdW-DF2_prefactor_over_the_top_at_300_°C_per_s": "4.2e+12", "log10_rate_constant_per_s": {"rev-vdW-DF2": [7.5, 8.4, 9.1], "r²SCAN+rVV10": [9.7, 10.2, 10.6], "optB88-vdW": [8.2, 9.0, 9.5], "RPBE": [6.6, 7.7, 8.5], "range": [3.1, 2.5, 2.1], "range_without_RPBE": [2.2, 1.8, 1.5]}}, "backward": {"rev-vdW-DF2_zero_point_change_to_the_top_eV": -0.02, "rev-vdW-DF2_prefactor_over_the_top_at_300_°C_per_s": "1.4e+12", "log10_rate_constant_per_s": {"rev-vdW-DF2": [-2.7, -0.1, 1.7], "r²SCAN+rVV10": [0.0, 2.2, 3.7], "optB88-vdW": [-3.0, -0.4, 1.5], "RPBE": [-3.3, -0.6, 1.3], "range": [3.3, 2.8, 2.4], "range_without_RPBE": [3.0, 2.6, 2.2]}}}, "in_rev-vdW-DF2": {"apart": {"RhF3*": "Rh to 2 Al and 2 Rh; F to 1 Al (×2)", "RhF2*": "Rh to 2 Al and 2 Rh; F to 1 Al (×2)", "F*": "F to 1 Al"}, "along_the_path": {"before": {"eV_against_the_top_on_the_structures_mesh": -0.01, "parting_Rh1–F4_Å": 2.1, "bonded": "Rh to 2 Al and 2 Rh; F to 1 Al (×2); F to 1 Rh"}, "top": {"eV_against_the_top_on_the_structures_mesh": 0.0, "parting_Rh1–F4_Å": 2.15, "bonded": "Rh to 2 Al and 2 Rh; F to 1 Al (×2); F to 1 Rh"}, "after": {"eV_against_the_top_on_the_structures_mesh": -1.48, "parting_Rh1–F4_Å": 4.1, "bonded": "Rh to 2 Al and 2 Rh; F to 1 Al (×3)"}}, "at_the_top": {"bonds_to_the_slab_Å": {"Rh1–Rh(s)": [2.62, 2.78], "Rh1–Al(s)": [2.83, 2.87], "F2–Al(s)": [1.8], "F3–Al(s)": [1.8], "F4–Rh(s)": [2.29]}, "own_bonds_Å": {"Rh1–F2": 2.08, "Rh1–F3": 2.07, "Rh1–F4": 2.15}, "bader_charge_e": -1.65, "bader_charges_e": {"Rh1": 0.6, "F2": -0.8, "F3": -0.79, "F4": -0.65}, "work_function_eV": {"clean": 5.05, "with_it": 5.37}, "d_band_centre_of_the_bonded_atoms_when_clean_eV": -1.61, "moment_of_the_cell_μB": 1.25, "largest_move_of_a_slab_atom_Å": 0.32, "wavenumbers_cm-1": "60i 66 72 121 153 167 202 305 344 376 429 433", "structure_Å": "Rh1 0.00 0.00 2.06; F2 -1.64 1.28 2.10; F3 1.65 -1.24 2.00; F4 1.52 1.53 2.01; Al(s) -1.79 1.40 0.31; Al(s) 1.79 -1.15 0.20; Rh(s) -0.86 -1.06 -0.17; Rh(s) 0.86 1.41 -0.18"}}, "run_times": ["a search for a fragment's poses with the learned potential PET-MAD (68 atoms): 336 s on 16 vCPUs (AMD EPYC).", "a search for a step's saddles with the learned potential PET-MAD (68 atoms): 357 s on 16 vCPUs (AMD EPYC).", "rev-vdW-DF2 search for a saddle and its ends in our DFT code, with the learned potential PET-MAD choosing the steps, 2 runs (68 atoms): 751 to 1,375 s each on 16 vCPUs (AMD EPYC, Intel Xeon).", "rev-vdW-DF2 relaxation of a slab in our DFT code (64 atoms): 21 s on 16 vCPUs (AMD EPYC).", "rev-vdW-DF2 single point on a slab in our DFT code, with a search for lower electronic states, 3 runs (64 to 68 atoms): 12 to 191 s each on 16 vCPUs (AMD EPYC).", "r²SCAN+rVV10 single point on a slab in our DFT code, with a search for lower electronic states, 2 runs (64 to 68 atoms): 55 to 199 s each on 16 vCPUs (AMD EPYC).", "optB88-vdW single point on a slab in our DFT code, with a search for lower electronic states, 2 runs (64 to 68 atoms): 19 to 138 s each on 16 vCPUs (AMD EPYC).", "RPBE single point on a slab in our DFT code, with a search for lower electronic states, 2 runs (64 to 68 atoms): 16 to 109 s each on 16 vCPUs (AMD EPYC).", "searches for saddles and their ends with a learned potential, and not DFT (68 atoms): 5 s on one shared H100.", "rev-vdW-DF2 force constants of an adsorbate by finite differences in our DFT code (68 atoms): 303 s on 16 vCPUs (AMD EPYC)."]}